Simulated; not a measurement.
{"formula": "FeZn3", "space_group": "P6_3/mmc", "property": "electric field gradients and quadrupole couplings", "method": {"name": "r²SCAN", "program": "dft", "known_error": "In our tests on 74 crystals, none a known magnet or with a U, 83 quadrupole couplings lay typically 10% from the measured ones, but small ones can be far off, and in four salts with nearly degenerate d orbitals Fe's Mössbauer splittings were mostly 1.6 to 3 times too large."}, "notes": ["The gradients are for atoms at rest. Vzz is the tensor's principal value of largest size. A coupling is the size of eQVzz/h, for the isotope's tabulated quadrupole moment Q (Stone, IAEA, INDC(NDS)-0833, 2021). A site's number counts its element's sites in the structure's order.", "The remaining notes are on the crystal's structure and ground state.", "r²SCAN puts the magnetic metals Cr, Fe and Co too low in energy beside many of their compounds, so one that has been made can seem unstable, most of all where that element is among its competing phases.", "r²SCAN can give a metal moments that are too large, or that the real one lacks, and can choose the wrong order."], "caution": "Some of these results are doubtful; see the notes after them.", "values": {"sites": {"Fe1": {"Vzz_1e21_V_per_m2": 1.42, "asymmetry": 0.0}, "Fe2": {"Vzz_1e21_V_per_m2": 0.18, "asymmetry": 0.0}, "Zn1": {"Vzz_1e21_V_per_m2": 4.49, "asymmetry": 0.17, "isotope": "67Zn", "quadrupole_coupling_size_MHz": 13.3, "highest_NQR_line_MHz": 3.95}, "Zn2": {"Vzz_1e21_V_per_m2": -2.42, "asymmetry": 0.78, "Vzz_axis": "at right angles to c (towards a neighbouring Fe)", "isotope": "67Zn", "quadrupole_coupling_size_MHz": 7.14, "highest_NQR_line_MHz": 1.96}}}, "structure": {"cell": {"a": 5.284, "c": 8.671}, "sites": [["Fe", "2a", 0, 0, 0], ["Fe", "2c", "1/3", "2/3", 0.25], ["Zn", "6g", 0.5, 0, 0], ["Zn", "6h", 0.8361, 0.6722, 0.25]], "relaxed_in": "r²SCAN", "starting_structure": "a calculated one from the Alexandria database"}, "ground_state": {"method": "r²SCAN", "program": "dft", "energy_above_hull_meV_per_atom": 24, "magnetic_order": "ferrimagnetic", "kind_of_order_is_decided_in_this_method": false}, "notes_on_the_results": {"notes": ["At Fe1 and Fe2, a coarser mesh of k-points may change the gradient by up to a quarter, or by 0.04 × 10²¹ V/m² where it is small.", "The gradients are those of the magnetic state, whose order, uneven filling of the orbitals or slight distortion can give a site a gradient or an asymmetry that the structure's symmetry forbids. Where it makes a site's atoms differ, the largest is given. Vzz runs from +0.47 to +1.42 at Fe1. An NQR line leaves out the hyperfine field of that order, which would split it.", "The remaining notes are on the crystal's structure and ground state.", "Another structure of this formula, one built by analogy in space group Pm-3m, lies 22 meV per atom below the crystal.", "The magnetic order is undecided, since the lowest states are too close to rank with confidence.", "A non-collinear magnetic order, of which none was calculated, is likely to be lower."]}, "run_times": {"this_property": ["r²SCAN single point with electric field gradients, 2 runs (16 atoms, spin-polarised): 42 s (450 k-points) and 68 s (1,125 k-points) on 16 vCPUs (Intel Xeon)."]}}